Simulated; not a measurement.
{"formula": "Bi4HgS7", "space_group": "Cm", "property": "band gap", "method": {"name": "HSE06, without phonons or spin–orbit coupling, but for the values that name the coupling", "program": "dft", "known_error": "In our tests on 56 compounds of Tl, Pb or Bi, HSE06 without spin–orbit coupling missed the measured gap by 0.5 eV on average, and was usually too wide."}, "notes": ["The change that spin–orbit coupling makes to the gap is from HSE06 made self-consistent with it.", "The gap with the coupling is the one to compare with measurement.", "In our tests on 16 gaps under 4 eV, HSE06 with the coupling was 0.2 eV narrower than measured on average, and it can be 1 eV narrower in an ionic crystal.", "Coordinates of k are in the reciprocal axes of the conventional cell.", "The remaining notes are on the crystal's structure and ground state.", "The ground state's two gaps alone don't show whether spin–orbit coupling has inverted the bands."], "structure": {"cell": {"a": 13.581, "b": 4.012, "c": 11.691, "beta": 107.56}, "sites": [["Bi", "2a", 0, 0, 0], ["Bi", "2a", 0.1531, 0, 0.4322], ["Bi", "2a", 0.3137, 0, 0.1582], ["Bi", "2a", 0.6711, 0, 0.7432], ["Hg", "2a", 0.9065, 0, 0.5674], ["S", "2a", 0.0319, 0, 0.7636], ["S", "2a", 0.2751, 0, 0.6532], ["S", "2a", 0.3458, 0, 0.9463], ["S", "2a", 0.5506, 0, 0.5171], ["S", "2a", 0.6556, 0, 0.0513], ["S", "2a", 0.7796, 0, 0.3744], ["S", "2a", 0.9612, 0, 0.2143]], "relaxed_in": "r²SCAN+rVV10", "starting_structure": "a calculated one from the Alexandria database"}, "values": {"band_gap_eV": 1.47, "gap_type": "indirect, but nearly direct", "valence_top_at": "zone-boundary point k = (1, 0, 0)", "conduction_bottom_at": "zone-boundary point k = (1, 0, −0.5)", "least_direct_gap_eV": 1.5, "least_direct_gap_at": "zone-boundary point k = (1, 0, −0.5)", "band_gap_with_spin_orbit_eV": 0.81, "least_direct_gap_with_spin_orbit_eV": 0.83}, "ground_state": {"method": "r²SCAN+rVV10", "program": "dft", "energy_above_hull_meV_per_atom": 24, "band_gap_eV": 1.12, "band_gap_with_spin_orbit_eV": 0.51, "magnetic_order": "none"}, "notes_on_the_results": {"notes": ["At their nearest, the two edges' k-points lie 0.28 Å⁻¹ apart."]}, "run_times": {"this_property": ["HSE06 single point with band energies, 3 runs (12 atoms): from 23 s (16 k-points, bands at 6 k-points) to 56 s (60 k-points, bands at 6 k-points) on 16 vCPUs (Intel Xeon), summing to 2.1 min.", "HSE06+SOC single point with band energies (12 atoms, 36 k-points, bands at 3 k-points): 2.7 min on 32 vCPUs (Intel Xeon).", "Together these used 2.0 vCPU-hours."]}}